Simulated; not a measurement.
{"material": "amorphous La₈₃Zr₁₇ oxide", "family": "amorphous high-κ oxides", "design": {"base": "La", "second": "Zr", "second_percent": 17, "third": null, "third_percent": 0, "fourth": null, "fourth_percent": 0, "nitrogen": 0}, "nominal_atomic_percent": {"La": 32.11, "O": 61.32, "Zr": 6.58}, "method": "One cell of this glass, which learned potentials quenched from the melt and DFT then relaxed. One cell's values scatter about the glass's. Springs kept the hot anions from pairing. So fast a quench leaves more disorder than a real glass has, and the composition may really crystallise or unmix. VASP then calculated the cells in r²SCAN+rVV10 at one k-point, without spin. A learned potential proposes how the ions follow a strain or a field, and directions in which it slides are pinned. That can leave one cell's modulus a fifth too high. The moduli are Voigt's averages, an upper bound. Neighbours are counted within 1.32 times the cation's usual distance to its three nearest anions, and their means are over the cations. The mean bond length averages each kind of bond's median. The formation energy is from the elements' crystals and molecules, with no correction. The electrons' responses are plain r²SCAN's. The spectrum is of independent electrons on a finer mesh, with the empty bands raised by HSE06's shift. Tauc's line is fitted where α is 30,000 to 200,000 per cm, and no gap is given where it ends well below the cells' lowest transitions. The index is at 633 nm, from ε∞ in a finite field, with that spectrum's dispersion.", "check_against_measurements": {"summary": "Against measurements on dense films and bulk glasses of oxides and oxynitrides, this method's mean error, and its root-mean-square error in a change, were: density 1% low and 5% (45 cases); Young's modulus 18% low and 21% (29 cases); index 1% high and 3% (34 cases); dielectric constant κ 3% low and 37% (76 cases); Tauc gap 13% low and 23% (31 cases, and 1 with no value). Over amorphous materials of all sorts, they were 1% high and 2% for 50 bond lengths, and 1% high and 13% for 53 coordination numbers. No formation energy or thermal conductivity was compared.", "properties": {"density": {"bar": "met", "least_change_taken_as_resolved": "12%"}, "Young's modulus": {"bar": "missed, with an error in a change of 21% (23% among films), against a bar of 11% and 64% for predicting no change", "least_change_taken_as_resolved": "26%"}, "refractive index": {"bar": "missed, with an error in a change of 4.1% among films, against a bar of 3.5% and 19% for predicting no change", "least_change_taken_as_resolved": "7%"}, "dielectric constant κ": {"bar": "missed, with an error in a change of 37% (45% among films), against a bar of 15% and 90% for predicting no change", "least_change_taken_as_resolved": "57%"}, "Tauc gap": {"bar": "missed, with an error in a change of 23%, against a bar of 9% and 39% for predicting no change", "least_change_taken_as_resolved": "26%"}, "mean bond length": {"bar": "missed, with an error in a change of 2.7% among films, against a bar of 2% and 22% for predicting no change", "least_change_taken_as_resolved": "4%"}, "mean coordination number": {"bar": "missed, with an error in a change of 13% (15% among films), against a bar of 10% and 69% for predicting no change", "least_change_taken_as_resolved": "17%"}}}, "known_limit": "In the comparison with measurements, five of nine films with much La or Zr had a calculated κ of 1.6 to 1.8 times the measured one, though two of LaLuO₃ had a third too little. So a rise in κ that comes from adding either may not be real.", "atoms_in_the_cell": {"La": 32, "O": 60, "Zr": 6}, "density_g_per_cm3": 5.997, "youngs_modulus_gpa": 87.024, "mean_coordination": 6.237, "mean_bond_length_angstrom": 2.395, "formation_energy_ev_per_atom": -3.689, "static_dielectric_constant": 23.41, "refractive_index": 2.068, "tauc_gap_ev": 5.161, "bulk_modulus_gpa": 83.411, "shear_modulus_gpa": 32.812, "electronic_dielectric_constant": 4.139, "hse06_gap_between_levels_at_gamma_ev": 4.956, "failures": [], "structure_from_the_learned_potential": {"cubic_cell_side_angstrom": 11.833, "positions_angstrom": {"La": [[0.736, 4.906, 11.415], [3.956, 1.771, 0.86], [6.737, 8.469, 9.903], [5.816, 3.915, 3.387], [7.273, 7.327, 1.593], [3.263, 1.048, 4.516], [5.301, 10.386, 2.728], [9.471, 2.557, 9.743], [6.941, 7.697, 5.466], [11.579, 1.323, 5.424], [4.095, 6.728, 0.261], [10.723, 9.821, 11.743], [3.738, 7.22, 3.781], [9.064, 11.103, 7.482], [2.432, 0.864, 8.207], [1.464, 3.959, 2.896], [9.46, 6.362, 10.923], [0.343, 7.407, 2.244], [7.501, 0.478, 0.554], [7.099, 1.12, 4.906], [6.118, 1.43, 8.605], [3.734, 4.159, 6.166], [9.323, 3.935, 5.779], [1.287, 9.696, 5.444], [9.99, 7.457, 7.395], [3.479, 10.449, 10.887], [6.979, 5.254, 8.201], [3.336, 7.423, 8.423], [6.764, 4.15, 0.016], [4.923, 10.319, 6.674], [9.766, 3.452, 1.965], [9.314, 10.379, 3.351]], "O": [[11.531, 4.965, 1.695], [1.95, 5.321, 7.534], [8.469, 8.383, 11.658], [11.371, 7.388, 11.822], [2.665, 0.868, 10.763], [5.036, 8.275, 1.749], [9.384, 0.252, 5.326], [8.171, 4.388, 9.958], [2.314, 6.157, 1.796], [4.518, 11.621, 8.71], [6.871, 11.746, 6.981], [5.158, 11.647, 4.704], [9.268, 10.987, 1.1], [10.83, 2.663, 7.459], [10.259, 9.394, 9.112], [2.776, 5.701, 10.356], [4.01, 2.578, 8.054], [5.327, 11.421, 0.322], [11.35, 9.611, 2.248], [5.585, 5.509, 1.717], [5.137, 8.882, 4.66], [3.53, 2.926, 3.014], [8.117, 3.287, 3.882], [0.957, 11.651, 4.093], [3.247, 11.727, 2.334], [1.684, 9.767, 0.41], [1.849, 3.011, 0.574], [6.38, 6.498, 11.016], [8.584, 5.361, 1.126], [8.339, 7.059, 8.958], [11.757, 11.134, 7.088], [5.673, 8.146, 7.698], [6.071, 2.39, 1.529], [8.707, 9.118, 6.418], [4.866, 3.191, 10.695], [4.588, 5.225, 8.244], [5.166, 2.563, 5.261], [2.849, 11.288, 6.32], [8.108, 0.614, 9.63], [11.183, 3.065, 3.962], [2.723, 7.791, 6.03], [0.431, 8.193, 7.446], [1.578, 3.15, 9.377], [8.535, 2.503, 0.17], [7.914, 8.545, 3.427], [11.19, 2.843, 11.297], [1.845, 2.373, 6.172], [0.132, 11.654, 10.014], [11.796, 7.616, 4.696], [7.36, 11.624, 2.953], [11.245, 5.36, 6.553], [2.112, 9.054, 3.287], [2.136, 5.421, 4.648], [11.144, 5.069, 9.417], [7.697, 3.107, 7.367], [5.264, 5.766, 4.931], [2.272, 9.704, 8.911], [0.37, 0.403, 1.158], [8.337, 5.932, 6.334], [4.407, 8.348, 10.336]], "Zr": [[1.051, 6.509, 5.951], [0.315, 4.114, 8.003], [3.523, 3.983, 9.481], [0.779, 1.4, 11.383], [0.3, 10.0, 8.66], [1.415, 10.716, 2.165]]}}, "structure_relaxed_by_dft": {"cubic_cell_side_angstrom": 11.812, "positions_angstrom": {"La": [[0.718, 4.949, 11.387], [3.949, 1.804, 0.855], [6.706, 8.471, 9.927], [5.805, 3.898, 3.407], [7.265, 7.313, 1.638], [3.228, 1.056, 4.515], [5.19, 10.373, 2.68], [9.425, 2.518, 9.705], [6.959, 7.666, 5.5], [11.544, 1.318, 5.424], [4.106, 6.688, 0.261], [10.748, 9.841, 11.708], [3.749, 7.22, 3.791], [9.044, 11.073, 7.471], [2.397, 0.826, 8.194], [1.465, 3.985, 2.896], [9.432, 6.373, 10.931], [0.378, 7.427, 2.215], [7.493, 0.443, 0.543], [7.061, 1.05, 4.847], [6.088, 1.396, 8.55], [3.739, 4.148, 6.167], [9.27, 3.899, 5.803], [1.239, 9.676, 5.373], [9.986, 7.4, 7.446], [3.459, 10.441, 10.867], [6.947, 5.243, 8.255], [3.34, 7.408, 8.423], [6.777, 4.128, 0.048], [4.857, 10.259, 6.643], [9.779, 3.437, 1.958], [9.311, 10.332, 3.353]], "O": [[11.507, 4.999, 1.702], [1.95, 5.302, 7.526], [8.419, 8.387, 11.681], [11.348, 7.414, 11.803], [2.712, 0.918, 10.729], [5.043, 8.256, 1.73], [9.355, 0.248, 5.288], [8.183, 4.384, 9.968], [2.329, 6.159, 1.788], [4.496, 11.557, 8.68], [6.842, 11.679, 6.94], [5.092, 11.604, 4.672], [9.293, 11.0, 1.105], [10.79, 2.663, 7.46], [10.295, 9.383, 9.162], [2.756, 5.689, 10.341], [3.976, 2.552, 8.058], [5.311, 11.399, 0.297], [11.343, 9.627, 2.3], [5.58, 5.483, 1.74], [5.195, 8.842, 4.632], [3.53, 2.946, 3.031], [8.107, 3.251, 3.894], [0.923, 11.668, 4.049], [3.201, 11.769, 2.277], [1.619, 9.744, 0.391], [1.859, 3.057, 0.552], [6.365, 6.462, 10.993], [8.568, 5.352, 1.157], [8.304, 7.068, 8.982], [11.685, 11.087, 7.016], [5.632, 8.12, 7.701], [6.074, 2.36, 1.561], [8.717, 9.073, 6.472], [4.876, 3.237, 10.683], [4.572, 5.198, 8.251], [5.17, 2.533, 5.289], [2.793, 11.25, 6.294], [8.068, 0.569, 9.609], [11.183, 3.039, 3.914], [2.733, 7.814, 6.021], [0.436, 8.172, 7.406], [1.52, 3.136, 9.386], [8.525, 2.463, 0.168], [8.044, 8.397, 3.487], [11.157, 2.897, 11.263], [1.829, 2.362, 6.136], [0.218, 11.737, 9.872], [0.045, 7.59, 4.629], [7.299, 11.507, 2.92], [11.229, 5.35, 6.505], [2.199, 9.119, 3.247], [2.176, 5.412, 4.659], [11.114, 5.157, 9.362], [7.701, 3.069, 7.435], [5.284, 5.747, 4.936], [2.277, 9.687, 8.894], [0.361, 0.41, 1.049], [8.318, 5.888, 6.39], [4.381, 8.338, 10.345]], "Zr": [[1.072, 6.508, 5.949], [0.289, 4.129, 7.992], [3.487, 3.953, 9.48], [0.8, 1.474, 11.288], [0.313, 9.981, 8.606], [1.384, 10.763, 2.133]]}}, "run_times": ["melt and quench on the learned potential PET-MAD-S 1.6, 6 runs (98 to 101 atoms): 3,706 to 4,490 s each on 4 vCPUs (AMD EPYC, Intel Xeon).", "r²SCAN+rVV10 relaxation in VASP, 6 runs (98 to 101 atoms): 582 to 2,821 s each on 16 vCPUs (AMD EPYC, Intel Xeon).", "r²SCAN response to a field in VASP, 4 runs (98 to 101 atoms): 2,038 to 3,662 s each on 16 vCPUs (AMD EPYC, Intel Xeon).", "r²SCAN+rVV10 force constants in VASP, 4 runs (98 to 101 atoms): 1,342 to 2,448 s each on 16 vCPUs (AMD EPYC, Intel Xeon).", "r²SCAN+rVV10 elastic constants in VASP, 6 runs (98 to 101 atoms): 2,198 to 3,531 s each on 16 vCPUs (AMD EPYC, Intel Xeon).", "HSE06 levels in VASP, 4 runs (98 to 101 atoms): 422 to 554 s each on 16 vCPUs (AMD EPYC, Intel Xeon).", "r²SCAN optical spectrum in VASP, 4 runs (98 to 101 atoms): 998 to 2,032 s each on 16 vCPUs (AMD EPYC, Intel Xeon)."]}